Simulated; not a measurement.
{"formula": "V(CO3)2", "space_group": "P2_1/c", "property": "phonon spectrum", "method": {"name": "harmonic phonons by finite displacements in r²SCAN+U", "program": "The DFT code for the forces and phonopy 4.13 for the interpolation, with our own scripts for the force constants and sums", "known_error": "In our tests of r²SCAN on magnetic insulators, mostly with a U, the highest optical frequency at Γ, without any longitudinal shift, was typically 1% from the measured one and at worst 35% (17 crystals), and the entropy, which lacks the spins' part, up to 22% too low (4)."}, "notes": ["The force constants are from frozen waves at 8 distinct wavevectors, on a superlattice that is at least 9 Å across.", "The LO–TO splitting is from Born charges and ε∞ found by perturbation theory with PBEsol+U, on the crystal as relaxed in PBEsol+U, with a U of 2.4 eV on V, so the longitudinal modes and the highest frequency are less sure than the rest.", "The optical frequencies at Γ are without the shift of the longitudinal modes.", "The sums over the modes are given whether or not the crystal survives to each temperature, and leave out anharmonicity, thermal expansion and the spins' part.", "An instability between the calculated wavevectors could be missed, as could a weak one to a uniform strain.", "The Debye temperature is that of a Debye spectrum with the same mean frequency, and can lie far from the usual one, which rests on the sound waves.", "The dispersion's lines are in the reciprocal axes of the conventional cell, and run from Γ up to the wave that doubles the primitive cell. A point with * is interpolated, which is least sure for the lowest branches, and can make a real mode imaginary. At ζ = 0 the longitudinal modes have their shift for that direction. On a superlattice under 10 Å across, a low mode with * can be off by half or more, as one was in our test of HfVGe. Here the interpolation may well make the lowest modes too soft.", "Wavevectors q are in the reciprocal axes of the conventional cell.", "The remaining notes are on the crystal's structure and ground state.", "r²SCAN+U can choose the wrong magnetic order, or give one to a crystal that really has none.", "A U can give moments to a compound with one d electron that really has none, as it does the metal SrVO₃, and VO₂, whose ions really pair."], "caution": "Some of these results are doubtful; see the notes after them.", "structure": {"cell": {"a": 4.556, "b": 5.454, "c": 9.163, "beta": 120.24}, "sites": [["V", "2a", 0, 0, 0], ["C", "4e", 0.331, 0.2306, 0.8251], ["O", "4e", 0.0717, 0.1941, 0.8376], ["O", "4e", 0.3093, 0.2043, 0.1863], ["O", "4e", 0.3654, 0.7021, 0.5449]], "relaxed_in": "r²SCAN+U (U = 1 eV on V)", "starting_structure": "a calculated one from the Alexandria database"}, "values": {"has_imaginary_modes": false, "highest_frequency_cm-1": 1633, "optical_frequencies_at_gamma_cm-1": [56, 131, 135, 137, 168, 174, 197, 202, 211, 248, 248, 248, 253, 256, 263, 272, 315, 330, 336, 337, 363, 368, 374, 404, 431, 484, 489, 685, 688, 688, 702, 715, 723, 733, 744, 792, 794, 804, 811, 1127, 1132, 1141, 1144, 1295, 1296, 1312, 1360, 1458, 1481, 1484, 1585], "highest_longitudinal_frequency_at_gamma_cm-1": 1628, "frequencies_at_zone_boundary_cm-1": {"q = (0, 1/2, 1/2)": [50, 50, 91, 91, 124, 124, 141, 141, 170, 170, 217, 217, 245, 245, 249, 249, 265, 265, 300, 300, 323, 323, 355, 355, 370, 370, 421, 421, 502, 502, 685, 685, 697, 697, 718, 718, 740, 740, 800, 800, 810, 810, 1135, 1135, 1140, 1140, 1305, 1305, 1360, 1360, 1469, 1469, 1549, 1549], "q = (0, 1/2, 0)": [73, 73, 83, 83, 94, 94, 165, 165, 192, 192, 215, 215, 229, 229, 256, 256, 265, 265, 299, 299, 329, 329, 339, 339, 417, 417, 424, 424, 503, 503, 685, 685, 703, 703, 726, 726, 732, 732, 798, 798, 815, 815, 1132, 1132, 1139, 1139, 1294, 1294, 1362, 1362, 1469, 1469, 1549, 1549], "q = (0, 0, 1/2)": [80, 80, 94, 94, 114, 114, 148, 148, 160, 160, 231, 231, 243, 243, 246, 246, 255, 255, 311, 311, 327, 327, 355, 355, 404, 404, 425, 425, 514, 514, 684, 684, 707, 707, 724, 724, 735, 735, 792, 792, 808, 808, 1132, 1132, 1143, 1143, 1302, 1302, 1367, 1367, 1482, 1482, 1581, 1581], "q = (1/2, 0, 0)": [80, 91, 118, 120, 124, 133, 176, 179, 185, 216, 224, 224, 248, 254, 256, 260, 272, 296, 304, 312, 323, 327, 353, 359, 368, 384, 401, 406, 483, 495, 673, 674, 677, 677, 739, 740, 741, 741, 796, 799, 804, 805, 1125, 1129, 1138, 1140, 1305, 1309, 1323, 1446, 1485, 1487, 1554, 1633], "q = (1/2, 1/2, 1/2)": [83, 83, 139, 139, 144, 144, 175, 175, 190, 190, 211, 211, 251, 251, 258, 258, 276, 276, 312, 312, 345, 345, 348, 348, 382, 382, 401, 401, 483, 483, 676, 676, 677, 677, 738, 738, 741, 741, 798, 798, 804, 804, 1127, 1127, 1138, 1138, 1317, 1317, 1365, 1365, 1488, 1488, 1580, 1580], "q = (1/2, 1/2, 0)": [84, 84, 120, 120, 137, 137, 182, 182, 209, 209, 229, 229, 248, 248, 261, 261, 272, 272, 309, 309, 322, 322, 350, 350, 392, 392, 421, 421, 468, 468, 677, 677, 678, 678, 733, 733, 749, 749, 795, 795, 806, 806, 1124, 1124, 1140, 1140, 1314, 1314, 1365, 1365, 1491, 1491, 1579, 1579], "q = (1/2, 0, 1/2)": [93, 93, 126, 126, 151, 151, 166, 166, 197, 197, 232, 232, 249, 249, 256, 256, 270, 270, 315, 315, 342, 342, 344, 344, 373, 373, 421, 421, 475, 475, 677, 677, 682, 682, 734, 734, 745, 745, 799, 799, 803, 803, 1123, 1123, 1141, 1141, 1307, 1307, 1372, 1372, 1490, 1490, 1601, 1601]}, "dispersion_cm-1": {"(ζ, 0, 0)": {"ζ = 0": [0, 0, 0, 56, 133, 135, 137, 168, 174, 197, 202, 223, 248, 248, 251, 253, 263, 268, 272, 315, 330, 336, 347, 363, 374, 404, 431, 468, 484, 535, 688, 688, 702, 704, 715, 723, 733, 752, 792, 794, 807, 811, 1132, 1141, 1144, 1144, 1295, 1312, 1360, 1418, 1481, 1484, 1542, 1585], "ζ = 1/4*": [57, 92, 108, 121, 134, 152, 168, 168, 181, 193, 216, 227, 234, 236, 244, 262, 275, 280, 292, 312, 327, 327, 364, 378, 382, 392, 430, 443, 446, 500, 674, 678, 686, 692, 731, 736, 747, 749, 795, 796, 806, 808, 1110, 1128, 1145, 1149, 1302, 1308, 1347, 1437, 1482, 1490, 1550, 1602], "ζ = 1/2": [80, 91, 118, 120, 124, 133, 176, 179, 185, 216, 224, 224, 248, 254, 256, 260, 272, 296, 304, 312, 323, 327, 353, 359, 368, 384, 401, 406, 483, 495, 673, 674, 677, 677, 739, 740, 741, 741, 796, 799, 804, 805, 1125, 1129, 1138, 1140, 1305, 1309, 1323, 1446, 1485, 1487, 1554, 1633]}, "(0, ζ, 0)": {"ζ = 0": [0, 0, 0, 56, 131, 135, 137, 171, 174, 197, 202, 211, 248, 248, 248, 253, 256, 272, 297, 315, 331, 336, 337, 363, 368, 404, 431, 444, 489, 521, 685, 688, 698, 702, 715, 723, 733, 743, 792, 804, 811, 829, 1127, 1132, 1143, 1144, 1295, 1296, 1360, 1363, 1458, 1481, 1549, 1585], "ζ = 1/4*": [38, 42, 63, 70, 112, 119, 156, 168, 178, 194, 207, 220, 236, 238, 246, 258, 260, 280, 287, 314, 328, 328, 339, 354, 390, 407, 426, 441, 494, 515, 684, 687, 700, 703, 719, 724, 732, 740, 794, 802, 811, 824, 1129, 1134, 1138, 1144, 1295, 1295, 1361, 1362, 1461, 1478, 1546, 1570], "ζ = 1/2": [73, 73, 83, 83, 94, 94, 165, 165, 192, 192, 215, 215, 229, 229, 256, 256, 265, 265, 299, 299, 329, 329, 339, 339, 417, 417, 424, 424, 503, 503, 685, 685, 703, 703, 726, 726, 732, 732, 798, 798, 815, 815, 1132, 1132, 1139, 1139, 1294, 1294, 1362, 1362, 1469, 1469, 1549, 1549]}, "(0, 0, ζ)": {"ζ = 0": [0, 0, 0, 56, 132, 135, 137, 168, 174, 197, 202, 224, 248, 248, 253, 253, 261, 263, 272, 315, 330, 336, 339, 363, 374, 404, 431, 474, 484, 522, 688, 688, 702, 702, 715, 723, 733, 744, 792, 794, 807, 811, 1132, 1133, 1141, 1144, 1295, 1312, 1360, 1372, 1481, 1484, 1573, 1585], "ζ = 1/4*": [44, 47, 58, 91, 124, 124, 143, 144, 177, 181, 221, 227, 236, 248, 249, 251, 258, 259, 290, 316, 328, 334, 346, 361, 384, 403, 420, 460, 497, 521, 685, 687, 705, 705, 718, 727, 731, 742, 792, 793, 807, 810, 1132, 1132, 1142, 1144, 1297, 1309, 1362, 1370, 1482, 1483, 1576, 1584], "ζ = 1/2": [80, 80, 94, 94, 114, 114, 148, 148, 160, 160, 231, 231, 243, 243, 246, 246, 255, 255, 311, 311, 327, 327, 355, 355, 404, 404, 425, 425, 514, 514, 684, 684, 707, 707, 724, 724, 735, 735, 792, 792, 808, 808, 1132, 1132, 1143, 1143, 1302, 1302, 1367, 1367, 1482, 1482, 1581, 1581]}}, "density_of_states": {"bin_width_cm-1": 100, "percent_of_modes": [5, 13, 16, 13, 8, 1, 7, 11, 4, 0, 0, 7, 1, 6, 4, 3, 1]}, "mean_frequency_cm-1": 607, "mean_frequency_by_element_cm-1": {"V": 310, "C": 984, "O": 530}, "debye_temperature_of_the_mean_frequency_K": 1164, "widest_gap_cm-1": 278, "branch_groups": [{"branches": 30, "range_cm-1": [0, 537], "kinetic_energy_percent": {"O": 73, "V": 19}}, {"branches": 8, "range_cm-1": [669, 757], "kinetic_energy_percent": {"O": 87, "C": 11}}, {"branches": 4, "range_cm-1": [792, 829], "kinetic_energy_percent": {"C": 73, "O": 27}}, {"branches": 4, "range_cm-1": [1107, 1153], "kinetic_energy_percent": {"O": 94}}, {"branches": 6, "range_cm-1": [1284, 1494], "kinetic_energy_percent": {"C": 70, "O": 29}}, {"branches": 2, "range_cm-1": [1508, 1633], "kinetic_energy_percent": {"C": 69, "O": 31}}], "zero_point_energy_meV_per_atom": 112.8, "vibrational_free_energy_meV_per_atom": {"50 K": 113, "100 K": 112, "200 K": 105, "298 K": 93, "600 K": 29, "1000 K": -105}, "vibrational_entropy_J_per_K_mol_atoms": {"50 K": 0.9, "100 K": 3.4, "200 K": 9.1, "298 K": 14.2, "600 K": 26.4, "1000 K": 37.4}, "isochoric_heat_capacity_J_per_K_mol_atoms": {"50 K": 1.9, "100 K": 5.6, "200 K": 11.0, "298 K": 14.5, "600 K": 20.2, "1000 K": 22.8}, "isochoric_specific_heat_at_298_K_J_per_g_K": 0.762, "mean_on_site_force_constant_N_per_m": {"V": 398, "C": 846, "O": 409}, "rms_displacement_along_one_axis_at_298_K_Å": null, "rms_displacement_along_one_axis_at_0_K_Å": null, "rms_displacement_by_axis_at_298_K_Å": null}, "ground_state": {"method": "r²SCAN+U", "program": "dft", "energy_above_hull_meV_per_atom": 53, "magnetic_order": "ferromagnetic"}, "notes_on_the_results": {"notes": ["No mode is imaginary at the wavevectors that were calculated. Between them the interpolation dips to 4i cm⁻¹ in a few modes, which is probably its own error.", "The zone's boundary is listed only where a wave doubles the cell. The softest mode there has 55% of its kinetic energy on O and 36% on V, and moves the atoms mostly along b.", "The displacements are unsettled and may be far off, and the sums at 50 to 200 K are less sure than the rest, since they rest on the longest waves, which the interpolation makes too soft.", "The forces are those of its calculated ferromagnetic order at 0 K."]}, "run_times": {"this_property": ["r²SCAN+U single point, 132 runs (spin-polarised): from 14 s (18 atoms, 128 k-points) to 3.2 min (36 atoms, 64 k-points) on 16 vCPUs, summing to 1.7 h.", "PBEsol+U single point, 4 runs (18 atoms, spin-polarised): from 8 s (24 k-points, light settings) to 15 s (48 k-points) on 4 vCPUs (Intel Xeon), summing to 47 s.", "PBEsol+U single point (18 atoms, 200 k-points, spin-polarised): 13 s on 16 vCPUs (AMD EPYC).", "PBEsol+U search for the lowest filling of the orbitals, 2 runs (18 atoms, 18 k-points, spin-polarised, light settings): 7 to 80 s each on 4 vCPUs (Intel Xeon).", "PBEsol+U relaxation, 2 runs (18 atoms, spin-polarised): 11 s (54 k-points, 2 steps) and 17 s (48 k-points, 11 steps) on 16 vCPUs (AMD EPYC).", "PBEsol+U single point with band energies, 3 runs (18 atoms, 200 k-points, spin-polarised): from 10 s (bands at 15 k-points) to 18 s (bands at 102 k-points) on 16 vCPUs, summing to 40 s.", "PBEsol+U DFPT permittivity and Born charges with their ground state (18 atoms, 120 k-points, further k-points of its own for the field's response, spin-polarised): 53 s on 16 vCPUs (AMD EPYC).", "phonopy, phonon spectrum and thermal properties from given force constants (18 atoms): 16 s on 4 vCPUs (Intel Xeon).", "phonopy, phonon density of states from given force constants (18 atoms): 5 s on 4 vCPUs (Intel Xeon).", "phonopy, phonon dispersion from given force constants (18 atoms): 2 s on 4 vCPUs (Intel Xeon).", "Together these used 28 vCPU-hours."]}}